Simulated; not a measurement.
{"formula": "SrAgTaS4", "space_group": "P2_1/m", "property": "spin–orbit splittings at the band edges", "method": {"name": "r²SCAN with spin–orbit coupling", "program": "dft", "known_error": "In our tests on 11 semiconductors with no atom heavier than tellurium, r²SCAN's split-off energies were typically 5% under the measured ones (in Carrier and Wei, arXiv:cond-mat/0403409), while its gaps are usually too narrow, and its spin splittings have had only one test against measurement (Sakano et al., arXiv:1205.3005)."}, "notes": ["The bands, and so the gap, were made self-consistent with spin–orbit coupling, with no atom moved.", "The crystal has an inversion, which with time reversal keeps every level twofold, so no band's spins are split.", "Coordinates of k are in the reciprocal axes of the conventional cell.", "The remaining notes are on the crystal's structure and ground state.", "r²SCAN+rVV10 puts Cu's and Ag's filled d levels too high, so such a compound's gap is typically 0.6 to 1.1 eV too narrow, and can close."], "caution": "The crystal's structure or ground state is in some doubt; see the notes after the results.", "values": {"r²SCAN_gap_without_the_coupling_eV": 2.26, "r²SCAN_gap_with_the_coupling_eV": 2.24, "valence_top_at": "zone-boundary point k = (0.5, 0, 0)", "conduction_bottom_at": "near k = (0.04, 0, −0.27)", "valence_spin_splitting_meV": 0, "valence_spin_splitting_coefficient_α_eV_Å": 0, "conduction_spin_splitting_meV": 0, "conduction_spin_splitting_coefficient_α_eV_Å": 0}, "structure": {"cell": {"a": 6.23, "b": 7.042, "c": 7.95, "beta": 104.18}, "sites": [["Ag", "2e", 0.2306, 0.25, 0.3979], ["Sr", "2e", 0.2721, 0.25, 0.9317], ["Ta", "2e", 0.7242, 0.25, 0.3173], ["S", "2e", 0.8953, 0.25, 0.0951], ["S", "2e", 0.9538, 0.25, 0.5877], ["S", "4f", 0.4836, 0.0012, 0.2637]], "relaxed_in": "r²SCAN+rVV10", "starting_structure": "a calculated one from the Alexandria database"}, "ground_state": {"method": "r²SCAN+rVV10", "program": "dft", "energy_above_hull_meV_per_atom": 74, "magnetic_order": "none"}, "notes_on_the_results": {"notes": ["Without the coupling, neither edge is a threefold level that lies clear of the other bands, so no split-off energy is given.", "The remaining notes are on the crystal's structure and ground state.", "The crystal's relaxation moved far from the starting structure."]}, "run_times": {"this_property": ["r²SCAN single point (14 atoms, 30 k-points): 10 s on 4 vCPUs (AMD EPYC).", "r²SCAN single point (14 atoms, 120 k-points): 9 s on 16 vCPUs (AMD EPYC).", "r²SCAN single point with band energies, 2 runs (14 atoms, 30 k-points): 10 s (bands at 66 k-points) and 12 s (bands at 76 k-points) on 16 vCPUs (AMD EPYC).", "r²SCAN single point with band energies (14 atoms, 30 k-points, bands at 24 k-points): 14 s on 4 vCPUs (AMD EPYC).", "r²SCAN+SOC single point with band energies (14 atoms, 30 k-points, with a search for the band edges over many further k-points): 16 s on 16 vCPUs (AMD EPYC).", "Together these used 14 vCPU-minutes."]}}